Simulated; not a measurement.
{"formula": "Mg6In5Bi", "space_group": "Cmmm", "property": "Bader charges", "method": {"name": "r²SCAN, with Bader's analysis of the density", "program": "our DFT code", "known_error": "In our tests on over 100 crystals, our DFT code's and VASP's mean charges of an element differed by 0.01 e in the median, and by about 0.3 e at most, in perchlorates, where our DFT code's match a calculation with all the electrons."}, "notes": ["Sites are numbered by element in the order of the structure's list, and are given only where an element's atoms differ by 0.05 e or more.", "A Bader charge is not an oxidation state: in a salt it's usually smaller, and in an alloy it also counts how the atoms share the space.", "Our own script averages the atoms' charges, and gives any maximum of the density on a bond between two like atoms of a non-metal or metalloid to those atoms.", "Electrons between the atoms, as in an electride, count as an atom's unless the density has a maximum there.", "The values leave out spin–orbit coupling."], "structure": {"cell": {"a": 4.64, "b": 13.969, "c": 8.685}, "sites": [["Mg", "4k", 0, 0, 0.2436], ["Mg", "8n", 0, 0.3319, 0.2427], ["In", "2b", 0.5, 0, 0], ["In", "4i", 0, 0.1656, 0], ["In", "4j", 0, 0.1733, 0.5], ["Bi", "2c", 0.5, 0, 0.5]], "relaxed_in": "r²SCAN", "starting_structure": "a calculated one from the Alexandria database"}, "values": {"mean_charges_e": {"Mg": 1.41, "In": -1.39, "Bi": -1.53}, "charges_of_unlike_sites_e": {"In1": -1.51, "In2": -1.51, "In3": -1.2}, "mean_basin_volumes_Å3": {"Mg": 8.5, "In": 37.5, "Bi": 42.7}}, "ground_state": {"method": "r²SCAN", "program": "our DFT code", "energy_above_hull_meV_per_atom": 53, "magnetic_order": "none"}, "notes_on_the_results": {"notes": ["The remaining notes are on the crystal's structure and ground state.", "The crystal's relaxation began in space group C2/m with 12 atoms in the primitive cell, and ended within 0.03 Å of the higher symmetry of space group Cmmm."]}, "run_times": {"this_property": ["Our DFT code, r²SCAN single point with Bader charges (12 atoms, 324 k-points): 7 s on 16 vCPUs (AMD EPYC)."]}}